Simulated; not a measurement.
{"formula": "Ca2Ge2Bi", "space_group": "P4/mbm", "property": "relaxed structure and formation energy", "method": {"name": "r²SCAN+rVV10", "program": "our DFT code"}, "notes": ["A learned potential took the relaxation's first steps, and DFT finished it. No distortion of lower symmetry was looked for, except any that an order of spins or orbitals brings, so the crystal may be unstable against one.", "The values with spin–orbit coupling rest on a further run, with no atom moved. All the others leave it out. In our tests on six compounds, our DFT code and VASP differed by 0.01 eV per atom on average in the coupling's effect on the formation energy.", "The hull is built from a list of measured and predicted phases of these elements, in the same method. Most of those were relaxed by a learned potential and then loosely by DFT, which in a few left the potential's cell as it was.", "Without spin–orbit coupling, which lowers free atoms of Tl, Pb, Bi and Po, the cohesive energy is too high.", "The states at the Fermi level are averaged over about 0.1 eV.", "The formation energy is relative to fcc Ca, diamond Ge and rhombohedral Bi.", "Our list of phases has no other structure of this formula, so none was compared."], "values": {"formation_energy_eV_per_atom": -0.67, "energy_above_hull_meV_per_atom": 50, "cohesive_energy_eV_per_atom": 3.69, "band_gap_eV": 0.0, "states_at_fermi_level_per_eV_per_atom": 0.2, "unenhanced_sommerfeld_coefficient_mJ_per_K2_per_mol_of_atoms": 0.47, "density_g_per_cm3": 5.68, "volume_Å3_per_atom": 25.38, "magnetic_order": "none", "formation_energy_with_spin_orbit_eV_per_atom": -0.66, "band_gap_with_spin_orbit_eV": 0.0, "states_at_fermi_level_with_spin_orbit_per_eV_per_atom": 0.21, "dimensions_of_bonding": 3, "is_polar": false, "nearest_neighbours_Å": {"Ge–Ge": 2.47, "Ge–Bi": 3.06, "Ca–Ge": 3.13}, "neighbours": {"Ca": "6 Ge (2 at 3.13 and 4 at 3.16 Å) and 4 Bi at 3.56 Å", "Ge": "1 Ge at 2.47 Å, 2 Bi at 3.06 Å and 6 Ca (2 at 3.13 and 4 at 3.16 Å)", "Bi": "4 Ge at 3.06 Å and 8 Ca at 3.56 Å"}, "shortest_distances_of_other_pairs_Å": {"Ca–Ca": 3.83}, "lowest_mixture_of_other_formulas": [{"formula": "CaGe2", "space_group": "R-3m", "share_of_atoms": 0.54, "formation_energy_eV_per_atom": -0.571, "structure_is_from": "the Materials Project"}, {"formula": "Ca11Bi10", "space_group": "I4/mmm", "share_of_atoms": 0.42, "formation_energy_eV_per_atom": -0.98, "structure_is_from": "the Materials Project"}, {"formula": "Ge", "share_of_atoms": 0.04}], "energy_above_that_mixture_meV_per_atom": 50}, "structure": {"cell": {"a": 7.62, "c": 4.37}, "sites": [["Ca", "4g", 0.1778, 0.6778, 0], ["Ge", "4h", 0.3853, 0.8853, 0.5], ["Bi", "2b", 0, 0, 0.5]], "relaxed_in": "r²SCAN+rVV10", "before_relaxation": {"source": "a calculated one from the Alexandria database", "space_group": "P4/mbm", "cell": {"a": 7.729, "c": 4.39}, "sites": [["Ca", "4g", 0.1771, 0.6771, 0], ["Ge", "4h", 0.3846, 0.8846, 0.5], ["Bi", "2b", 0, 0, 0.5]]}}, "notes_on_the_results": {"notes": ["No moments survive from a start with parallel spins.", "Its electrons could fill whole bands, but these overlap the next by at least 1.83 eV."], "on_the_method": {"known_error": "On compounds with a large volume per atom in our tests, it missed measured formation enthalpies by 0.06 eV per atom and volumes by 1.7% on average. Its competing phases and elements may have used any of our builds. Put on one zero, their energies agreed within 0.13 meV per atom in nine of ten, but about one magnetic run in fifty ended in another state."}}, "run_times": {"relaxation_and_ground_state": ["The learned potential PET-MAD, first guess at the structure, which DFT may not use (10 atoms): 16 s on 4 vCPUs (AMD EPYC).", "Our DFT code, r²SCAN+rVV10 single point, 4 runs (10 atoms): from 10 s (128 k-points, light settings) to 38 s (350 k-points) on 4 vCPUs (Intel Xeon), summing to 84 s.", "Our DFT code, r²SCAN+rVV10 relaxation (10 atoms, 160 k-points, 4 steps): 7 s on 16 vCPUs (Intel Xeon).", "Our DFT code, r²SCAN+rVV10 single point with band energies (10 atoms, 225 k-points, bands at 109 k-points): 11 s on 16 vCPUs (Intel Xeon).", "Our DFT code, r²SCAN+rVV10 single point with density of states (10 atoms, 108 k-points, 864-point k-mesh for the density of states): 20 s on 16 vCPUs (Intel Xeon).", "Our DFT code, r²SCAN+rVV10+SOC single point with density of states (10 atoms, 108 k-points, 864-point k-mesh for the density of states): 42 s on 16 vCPUs (Intel Xeon).", "Together these used 28 vCPU-minutes."]}}